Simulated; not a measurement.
{"formula": "HfTiRuRh", "space_group": "P4mm", "property": "Mössbauer parameters", "of": {"nucleus": "99Ru"}, "method": {"name": "r²SCAN", "program": "dft", "known_error": "In our tests its isomer shifts missed 11 measured ones by 0.06 mm/s on average, of a range of 1.9."}, "notes": ["The parameters are for atoms at rest. Velocities are for the γ ray of 89.4 keV. The coupling is eQVzz, for the excited level's tabulated quadrupole moment Q of +231 mb (Stone, IAEA, INDC(NDS)-0833, 2021).", "The isomer shift is against Ru metal, from the density at the nucleus by a straight line that is fitted to the measured shifts of 11 sites. Four of those are complex ions, which we calculated in salts of our own choice. We haven't compared this nucleus's calculated couplings with measured ones.", "Spin–orbit coupling is left out, which can move the gradients at and beside Hf. In our tests it moved some heavy elements' by next to nothing, and Bi's in Bi₂Se₃ by over half."], "values": {"sites": {"Ru": {"isomer_shift_mm_per_s": -0.05, "quadrupole_coupling_mm_per_s": 0.0, "Vzz_1e21_V_per_m2": 0.045, "asymmetry": 0, "Vzz_axis": "along c (towards a neighbouring Rh)"}}}, "structure": {"cell": {"a": 3.181, "c": 6.245}, "sites": [["Hf", "1a", 0, 0, 0], ["Ti", "1a", 0, 0, 0.4973], ["Ru", "1b", 0.5, 0.5, 0.2607], ["Rh", "1b", 0.5, 0.5, 0.7391]], "relaxed_in": "r²SCAN", "starting_structure": "a calculated one from the Alexandria database"}, "ground_state": {"method": "r²SCAN", "program": "dft", "energy_above_hull_meV_per_atom": 76, "magnetic_order": "none"}, "notes_on_the_results": {"notes": ["By Löwdin's projections, Ru's d orbitals hold 7.43 electrons, and dxy + dx²−y² − (dxz + dyz)/2 − dz² is −0.02, with z along the axis of Vzz. These counts move charge from anions to cations, so they compare only between sites with like neighbours, and to about 0.03 electron. A positive imbalance makes Vzz more positive, but uneven p orbitals, which aren't counted, often outweigh it."]}, "run_times": {"this_property": ["r²SCAN single point with electric field gradients (4 atoms, 15,552 k-points): 31 s on 16 vCPUs (AMD EPYC).", "r²SCAN single point with electric field gradients (4 atoms, 5,832 k-points): 53 s on 4 vCPUs (AMD EPYC).", "r²SCAN single point (4 atoms, 3,388 k-points): 35 s on 4 vCPUs (AMD EPYC).", "Together these used 14 vCPU-minutes."]}}